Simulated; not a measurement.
{"formula": "MgZnSeS", "space_group": "P3m1", "property": "elastic stiffness", "method": {"name": "r²SCAN, from the stresses under strains of about 1% with the atoms relaxed, at 0 K", "program": "dft", "known_error": "In our tests of r²SCAN on semiconductors and insulators without moments, the bulk modulus was typically 6% from the measured one (167 crystals), and the shear modulus 4%, mostly too high (57)."}, "notes": ["The constants are the independent ones, in Voigt's notation, with x along a and y in the plane of a and b.", "The first three moduli are a polycrystal's, as Hill's means of Reuss's and Voigt's bounds, and they give the sound speeds and the Debye temperature. The hydrostatic bulk modulus is a single crystal's, in the limit of zero pressure. The minimum conductivity is Cahill's estimate of what vibrations alone would carry in the same solid fully disordered, at high temperature, and isn't the crystal's.", "An elastically stable crystal can still have unstable vibrations.", "The remaining notes are on the crystal's structure and ground state.", "The gap in r²SCAN is typically 20 to 30% too narrow, by our tests."], "values": {"bulk_modulus_GPa": 61.6, "shear_modulus_GPa": 23.5, "young_modulus_GPa": 62.5, "poisson_ratio": 0.33, "elastically_stable": true, "elastic_constants_GPa": {"C11": 97.3, "C12": 48.8, "C13": 39.5, "C33": 104, "C44": 19.3, "C14": -1.3}, "density_g_per_cm3": 3.66, "hydrostatic_bulk_modulus_GPa": 61.6, "bulk_modulus_bounds_GPa": [61.6, 61.6], "shear_modulus_bounds_GPa": [22.9, 24.0], "universal_anisotropy_index": 0.22, "bulk_over_shear_modulus": 2.63, "young_moduli_along_x_y_z_GPa": [68.3, 68.3, 83.0], "linear_compressibilities_along_x_y_z_per_TPa": [5.35, 5.35, 5.53], "longitudinal_sound_speed_km_per_s": 5.04, "transverse_sound_speed_km_per_s": 2.53, "mean_sound_speed_km_per_s": 2.84, "debye_temperature_K": 298, "minimum_lattice_thermal_conductivity_W_per_m_K": 0.7}, "structure": {"cell": {"a": 4.017, "c": 6.525}, "sites": [["Mg", "1a", 0, 0, 0], ["Zn", "1b", "1/3", "2/3", 0.4746], ["Se", "1a", 0, 0, 0.6025], ["S", "1b", "1/3", "2/3", 0.116]], "relaxed_in": "r²SCAN", "starting_structure": "a calculated one, made by putting other elements into a structure from the Materials Project or the Crystallography Open Database and relaxing it with the learned potential PET-OMat"}, "ground_state": {"method": "r²SCAN", "program": "dft", "energy_above_hull_meV_per_atom": 24, "magnetic_order": "none"}, "run_times": {"this_property": ["r²SCAN relaxation in a fixed cell for the elastic constants, 4 runs (4 atoms, 243 k-points, 4 steps): 25 to 43 s each on 4 vCPUs (AMD EPYC), summing to 2.2 min."]}}